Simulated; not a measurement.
{"formula": "K3Hg2PaSe6", "space_group": "C2/m", "property": "orbital make-up of the electronic states", "method": {"name": "r²SCAN+rVV10, with Löwdin's projections of the states", "program": "our DFT code", "known_error": "In our tests on 61 crystals, our DFT code and VASP agreed within 0.05 eV on a centre and 1 point on a share nine times in ten, but another choice of orbitals often changes a share by 10 to 60% of itself, and typically moves a centre by 0.1 eV, or by 0.3 for an early metal's d and 0.7 for a metal's p."}, "notes": ["Our DFT code projects the states on free atoms' orbitals, made orthogonal by Löwdin's method, and our own script averages over energy, so counts and shares are approximate.", "A shell's centre is the mean energy of the middle 80% of its filled states, over all its element's atoms, and its marks are the means around their 10% and 90% points. Its count includes its share of the bonds, so a formally empty shell has one too.", "Energies are from the valence-band top, and states are counted down to −12 eV, or −17 for K 3p, Hg 5d, Pa 6d and Se 4p. A shell may have gaps between its marks, so its centre is a mean and needn't be a level. Weight in a distant band can pull a mark far out, and the centre too.", "In reality the 5f states of Pa are much changed by spin–orbit coupling and by correlation, which are left out, so their figures are only a rough guide.", "The shares of the highest filled and the lowest empty state are means over any states that are degenerate with them. Those within 0.3 eV can differ, since a flatter band nearby can outweigh that state.", "The rest of the states lies in shells that aren't named, such as most elements' outer s, or in no orbital, as between the atoms. Most metals' empty p shells aren't projected on, so their neighbours' counts and shares take in part of that weight.", "The d shell of Pa is wide enough to take in part of the neighbours' states, so its weight in the filled states can be too high.", "These states are calculated without spin–orbit coupling, which would split Hg 5d and Se 4p.", "The remaining notes are on the crystal's structure and ground state.", "Few compounds of Pa have been made, so a missing competing phase is likelier than usual.", "The gap in r²SCAN+rVV10 is typically 20 to 30% too narrow, by our tests.", "With spin–orbit coupling a gap in r²SCAN+rVV10 is usually too narrow, so it needn't be nearer the real one than the gap without."], "structure": {"cell": {"a": 6.908, "b": 13.687, "c": 7.725, "beta": 104.29}, "sites": [["K", "2a", 0, 0, 0], ["K", "4g", 0, 0.3147, 0], ["Hg", "4h", 0, 0.1528, 0.5], ["Pa", "2d", 0, 0.5, 0.5], ["Se", "4i", 0.3102, 0, 0.7592], ["Se", "8j", 0.2436, 0.1505, 0.3052]], "relaxed_in": "r²SCAN+rVV10", "starting_structure": "a calculated one from the Alexandria database"}, "values": {"filled_shells": {"K 3p": {"electrons_per_atom": 6.0, "centre_eV": -13.39, "lower_mark_eV": -13.7, "upper_mark_eV": -12.8}, "Hg 5d": {"electrons_per_atom": 9.9, "centre_eV": -6.24, "lower_mark_eV": -6.6, "upper_mark_eV": -5.7}, "Pa 6d": {"electrons_per_atom": 2.8, "centre_eV": null, "lower_mark_eV": null, "upper_mark_eV": -0.9}, "Pa 5f": {"electrons_per_atom": 1.7, "centre_eV": -0.87, "lower_mark_eV": -2.2, "upper_mark_eV": -0.4}, "Se 4p": {"electrons_per_atom": 4.8, "centre_eV": -1.54, "lower_mark_eV": -3.5, "upper_mark_eV": -0.4}}, "shares_within_0.3_eV_of_the_valence_band_top_percent": {"Se 4p": 82, "Pa 5f": 5, "Pa 6d": 4, "Hg 5d": 4, "the rest": 5}, "shares_within_0.3_eV_of_the_conduction_band_bottom_percent": {"Pa 5f": 92, "Se 4p": 4, "the rest": 4}, "shares_of_the_highest_filled_state_percent": {"Se 4p": 78, "Pa 6d": 7, "Hg 5d": 4, "Pa 5f": 3, "the rest": 8}, "shares_of_the_lowest_empty_state_percent": {"Pa 5f": 99, "the rest": 1}}, "ground_state": {"method": "r²SCAN+rVV10", "program": "our DFT code", "energy_above_hull_meV_per_atom": 36, "magnetic_order": "none"}, "notes_on_the_results": {"notes": ["Part of Pa 6d lies far down, among the s bands, which pull its lower mark down to −11.9 eV, and can pull its centre too, which comes out at −3.62 eV, so neither is given as a value.", "The highest energy at which K 3p holds most of the states is −12.92 eV, and the next band begins 0.20 eV above that."]}, "run_times": {"this_property": ["Our DFT code, r²SCAN+rVV10 single point with density of states (12 atoms, 4×4×4 k-mesh, 648-point k-mesh for the density of states): 82 s on 16 vCPUs (Intel Xeon)."]}}